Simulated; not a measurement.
{"series": "dissociative adsorption, as the crystal changes (reaction: C₃H₈(g) → CH(CH₃)₂* + H*; face: (10-10); cover of the other sites: none; site: two bonded surface atoms)", "what_changes": "the crystal", "about": "These values are gathered from the members' own records, and the series may have further members that aren't given here. A pair of members is compared in the methods that have both. The methods disagree on it if two put it in opposite orders, each by more than any stated margin, and it's otherwise too close to tell if one is within that margin. Signs are counted likewise. A percentage is null where the mean size is within the margin. Agreement between methods doesn't show that they're right.", "quantities": [{"quantity": "the barrier from the lowest earlier minimum on the surface to the saddle, in eV", "methods_and_checks": ["Plane-wave PAW DFT on slabs in the DFT code, with no zero-point terms. A learned potential proposed the structures, r²SCAN+rVV10 converged them, and any other method is a single point on those. This sort of step missed our check against measurements. Against 3 measured activation energies of hydrides' and HCl's sticking on Si(001) and Ge(001), with zero-point terms added and the lowest of our mechanisms for each, r²SCAN+rVV10 was off by 0.33 eV on average (98% of their mean size), and too low in each. On the same structures the error was 0.26 eV (77%) in HSE06-D3(BJ), 0.21 eV (62%) in rev-vdW-DF2, 0.19 eV (57%) in RPBE. An apparent activation energy of sticking is only a rough measure of the saddle's energy from the gas. RPBE has no dispersion term, so can put a state that dispersion binds, as it does a large adsorbed molecule, far too high. The methods' agreement is therefore also counted without it."], "members": [{"member": "AlN, at two bonded surface atoms (bare Al and bare N)", "r²SCAN+rVV10": 0.84, "HSE06-D3(BJ)": 0.85, "rev-vdW-DF2": 0.84, "RPBE": 0.92, "ωB97M-V": 1.02}, {"member": "GaN, at two bonded surface atoms (bare Ga and bare N)", "r²SCAN+rVV10": 1.18, "HSE06-D3(BJ)": 1.17, "rev-vdW-DF2": 1.16, "RPBE": 1.19, "ωB97M-V": 1.35}, {"member": "InN, at two bonded surface atoms (bare In and bare N)", "note": "No path was found."}], "agreement": {"margin": 0.03, "all methods but RPBE": {"on_each_member's_sign": {"agree": 2, "disagree": 0}, "on_each_pair's_order": {"agree": 1, "disagree": 0}}, "all methods": {"on_each_member's_sign": {"agree": 2, "disagree": 0}, "on_each_pair's_order": {"agree": 1, "disagree": 0}}, "HSE06-D3(BJ) against r²SCAN+rVV10": {"on_each_member's_sign": {"agree": 2, "disagree": 0}, "on_each_pair's_order": {"agree": 1, "disagree": 0}, "mean_difference": 0.0, "mean_absolute_difference_as_percent_of_the_mean_size": 1.0, "mean_absolute_difference_in_changes_between_members_as_percent_of_their_mean_size": 5.9}, "rev-vdW-DF2 against r²SCAN+rVV10": {"on_each_member's_sign": {"agree": 2, "disagree": 0}, "on_each_pair's_order": {"agree": 1, "disagree": 0}, "mean_difference": -0.01, "mean_absolute_difference_as_percent_of_the_mean_size": 1.0, "mean_absolute_difference_in_changes_between_members_as_percent_of_their_mean_size": 5.9}, "ωB97M-V against r²SCAN+rVV10": {"on_each_member's_sign": {"agree": 2, "disagree": 0}, "on_each_pair's_order": {"agree": 1, "disagree": 0}, "mean_difference": 0.175, "mean_absolute_difference_as_percent_of_the_mean_size": 17.3, "mean_absolute_difference_in_changes_between_members_as_percent_of_their_mean_size": 2.9}, "RPBE against r²SCAN+rVV10": {"on_each_member's_sign": {"agree": 2, "disagree": 0}, "on_each_pair's_order": {"agree": 1, "disagree": 0}, "mean_difference": 0.045, "mean_absolute_difference_as_percent_of_the_mean_size": 4.5, "mean_absolute_difference_in_changes_between_members_as_percent_of_their_mean_size": 20.6}}}, {"quantity": "the largest rise on the whole way from the reactants to the products, any desorption included, in eV", "methods_and_checks": ["Plane-wave PAW DFT on slabs in the DFT code, with no zero-point terms. A learned potential proposed the structures, r²SCAN+rVV10 converged them, and any other method is a single point on those. This sort of step missed our check against measurements. Against 3 measured activation energies of hydrides' and HCl's sticking on Si(001) and Ge(001), with zero-point terms added and the lowest of our mechanisms for each, r²SCAN+rVV10 was off by 0.33 eV on average (98% of their mean size), and too low in each. On the same structures the error was 0.26 eV (77%) in HSE06-D3(BJ), 0.21 eV (62%) in rev-vdW-DF2, 0.19 eV (57%) in RPBE. An apparent activation energy of sticking is only a rough measure of the saddle's energy from the gas. RPBE has no dispersion term, so can put a state that dispersion binds, as it does a large adsorbed molecule, far too high. The methods' agreement is therefore also counted without it."], "members": [{"member": "AlN, at two bonded surface atoms (bare Al and bare N)", "r²SCAN+rVV10": 0.84, "HSE06-D3(BJ)": 0.85, "rev-vdW-DF2": 0.84, "RPBE": 1.04, "ωB97M-V": 1.02}, {"member": "GaN, at two bonded surface atoms (bare Ga and bare N)", "r²SCAN+rVV10": 1.18, "HSE06-D3(BJ)": 1.17, "rev-vdW-DF2": 1.16, "RPBE": 1.47, "ωB97M-V": 1.35}, {"member": "InN, at two bonded surface atoms (bare In and bare N)", "note": "No path was found."}], "agreement": {"margin": 0.03, "all methods but RPBE": {"on_each_member's_sign": {"agree": 2, "disagree": 0}, "on_each_pair's_order": {"agree": 1, "disagree": 0}}, "all methods": {"on_each_member's_sign": {"agree": 2, "disagree": 0}, "on_each_pair's_order": {"agree": 1, "disagree": 0}}, "HSE06-D3(BJ) against r²SCAN+rVV10": {"on_each_member's_sign": {"agree": 2, "disagree": 0}, "on_each_pair's_order": {"agree": 1, "disagree": 0}, "mean_difference": 0.0, "mean_absolute_difference_as_percent_of_the_mean_size": 1.0, "mean_absolute_difference_in_changes_between_members_as_percent_of_their_mean_size": 5.9}, "rev-vdW-DF2 against r²SCAN+rVV10": {"on_each_member's_sign": {"agree": 2, "disagree": 0}, "on_each_pair's_order": {"agree": 1, "disagree": 0}, "mean_difference": -0.01, "mean_absolute_difference_as_percent_of_the_mean_size": 1.0, "mean_absolute_difference_in_changes_between_members_as_percent_of_their_mean_size": 5.9}, "ωB97M-V against r²SCAN+rVV10": {"on_each_member's_sign": {"agree": 2, "disagree": 0}, "on_each_pair's_order": {"agree": 1, "disagree": 0}, "mean_difference": 0.175, "mean_absolute_difference_as_percent_of_the_mean_size": 17.3, "mean_absolute_difference_in_changes_between_members_as_percent_of_their_mean_size": 2.9}, "RPBE against r²SCAN+rVV10": {"on_each_member's_sign": {"agree": 2, "disagree": 0}, "on_each_pair's_order": {"agree": 1, "disagree": 0}, "mean_difference": 0.245, "mean_absolute_difference_as_percent_of_the_mean_size": 24.3, "mean_absolute_difference_in_changes_between_members_as_percent_of_their_mean_size": 26.5}}}, {"quantity": "the saddle's energy from the gas, in eV", "methods_and_checks": ["Plane-wave PAW DFT on slabs in the DFT code, with no zero-point terms. A learned potential proposed the structures, r²SCAN+rVV10 converged them, and any other method is a single point on those. This sort of step missed our check against measurements. Against 3 measured activation energies of hydrides' and HCl's sticking on Si(001) and Ge(001), with zero-point terms added and the lowest of our mechanisms for each, r²SCAN+rVV10 was off by 0.33 eV on average (98% of their mean size), and too low in each. On the same structures the error was 0.26 eV (77%) in HSE06-D3(BJ), 0.21 eV (62%) in rev-vdW-DF2, 0.19 eV (57%) in RPBE. An apparent activation energy of sticking is only a rough measure of the saddle's energy from the gas. RPBE has no dispersion term, so can put a state that dispersion binds, as it does a large adsorbed molecule, far too high. The methods' agreement is therefore also counted without it."], "members": [{"member": "AlN, at two bonded surface atoms (bare Al and bare N)", "r²SCAN+rVV10": 0.24, "HSE06-D3(BJ)": 0.15, "rev-vdW-DF2": 0.34, "RPBE": 1.04, "ωB97M-V": 0.38}, {"member": "GaN, at two bonded surface atoms (bare Ga and bare N)", "r²SCAN+rVV10": 0.64, "HSE06-D3(BJ)": 0.59, "rev-vdW-DF2": 0.76, "RPBE": 1.47, "ωB97M-V": 0.75}, {"member": "InN, at two bonded surface atoms (bare In and bare N)", "note": "No path was found."}], "agreement": {"margin": 0.03, "all methods but RPBE": {"on_each_member's_sign": {"agree": 2, "disagree": 0}, "on_each_pair's_order": {"agree": 1, "disagree": 0}}, "all methods": {"on_each_member's_sign": {"agree": 2, "disagree": 0}, "on_each_pair's_order": {"agree": 1, "disagree": 0}}, "HSE06-D3(BJ) against r²SCAN+rVV10": {"on_each_member's_sign": {"agree": 2, "disagree": 0}, "on_each_pair's_order": {"agree": 1, "disagree": 0}, "mean_difference": -0.07, "mean_absolute_difference_as_percent_of_the_mean_size": 15.9, "mean_absolute_difference_in_changes_between_members_as_percent_of_their_mean_size": 10.0}, "rev-vdW-DF2 against r²SCAN+rVV10": {"on_each_member's_sign": {"agree": 2, "disagree": 0}, "on_each_pair's_order": {"agree": 1, "disagree": 0}, "mean_difference": 0.11, "mean_absolute_difference_as_percent_of_the_mean_size": 25.0, "mean_absolute_difference_in_changes_between_members_as_percent_of_their_mean_size": 5.0}, "ωB97M-V against r²SCAN+rVV10": {"on_each_member's_sign": {"agree": 2, "disagree": 0}, "on_each_pair's_order": {"agree": 1, "disagree": 0}, "mean_difference": 0.125, "mean_absolute_difference_as_percent_of_the_mean_size": 28.4, "mean_absolute_difference_in_changes_between_members_as_percent_of_their_mean_size": 7.5}, "RPBE against r²SCAN+rVV10": {"on_each_member's_sign": {"agree": 2, "disagree": 0}, "on_each_pair's_order": {"agree": 1, "disagree": 0}, "mean_difference": 0.815, "mean_absolute_difference_as_percent_of_the_mean_size": 185.2, "mean_absolute_difference_in_changes_between_members_as_percent_of_their_mean_size": 7.5}}}, {"quantity": "the adsorption energy, in eV", "methods_and_checks": ["Plane-wave PAW DFT on slabs in the DFT code, with no zero-point terms. A learned potential proposed the structures, r²SCAN+rVV10 converged them, and any other method is a single point on those. This sort of step missed our check against measurements. Against 3 measured activation energies of hydrides' and HCl's sticking on Si(001) and Ge(001), with zero-point terms added and the lowest of our mechanisms for each, r²SCAN+rVV10 was off by 0.33 eV on average (98% of their mean size), and too low in each. On the same structures the error was 0.26 eV (77%) in HSE06-D3(BJ), 0.21 eV (62%) in rev-vdW-DF2, 0.19 eV (57%) in RPBE. An apparent activation energy of sticking is only a rough measure of the saddle's energy from the gas. RPBE has no dispersion term, so can put a state that dispersion binds, as it does a large adsorbed molecule, far too high. The methods' agreement is therefore also counted without it."], "members": [{"member": "AlN, at two bonded surface atoms (bare Al and bare N)", "r²SCAN+rVV10": -0.6, "HSE06-D3(BJ)": -0.7, "rev-vdW-DF2": -0.5, "RPBE": 0.11, "ωB97M-V": -0.64}, {"member": "GaN, at two bonded surface atoms (bare Ga and bare N)", "r²SCAN+rVV10": -0.54, "HSE06-D3(BJ)": -0.58, "rev-vdW-DF2": -0.4, "RPBE": 0.29, "ωB97M-V": -0.59}, {"member": "InN, at two bonded surface atoms (bare In and bare N)", "r²SCAN+rVV10": -0.54, "HSE06-D3(BJ)": -0.57, "rev-vdW-DF2": -0.37, "RPBE": 0.28}], "agreement": {"margin": 0.03, "all methods but RPBE": {"on_each_member's_sign": {"agree": 3, "disagree": 0}, "on_each_pair's_order": {"agree": 2, "disagree": 0, "too_close_to_tell": 1}}, "all methods": {"on_each_member's_sign": {"agree": 0, "disagree": 3}, "on_each_pair's_order": {"agree": 2, "disagree": 0, "too_close_to_tell": 1}}, "HSE06-D3(BJ) against r²SCAN+rVV10": {"on_each_member's_sign": {"agree": 3, "disagree": 0}, "on_each_pair's_order": {"agree": 2, "disagree": 0, "too_close_to_tell": 1}, "mean_difference": -0.0567, "mean_absolute_difference_as_percent_of_the_mean_size": 10.1, "mean_absolute_difference_in_changes_between_members_as_percent_of_their_mean_size": 116.7}, "rev-vdW-DF2 against r²SCAN+rVV10": {"on_each_member's_sign": {"agree": 3, "disagree": 0}, "on_each_pair's_order": {"agree": 2, "disagree": 0, "too_close_to_tell": 1}, "mean_difference": 0.137, "mean_absolute_difference_as_percent_of_the_mean_size": 24.4, "mean_absolute_difference_in_changes_between_members_as_percent_of_their_mean_size": 116.7}, "ωB97M-V against r²SCAN+rVV10": {"on_each_member's_sign": {"agree": 2, "disagree": 0}, "on_each_pair's_order": {"agree": 1, "disagree": 0}, "mean_difference": -0.045, "mean_absolute_difference_as_percent_of_the_mean_size": 7.9, "mean_absolute_difference_in_changes_between_members_as_percent_of_their_mean_size": 16.7}, "RPBE against r²SCAN+rVV10": {"on_each_member's_sign": {"agree": 0, "disagree": 3}, "on_each_pair's_order": {"agree": 2, "disagree": 0, "too_close_to_tell": 1}, "mean_difference": 0.787, "mean_absolute_difference_as_percent_of_the_mean_size": 140.5, "mean_absolute_difference_in_changes_between_members_as_percent_of_their_mean_size": 200.0}}}, {"quantity": "the reaction energy, in eV", "methods_and_checks": ["Plane-wave PAW DFT on slabs in the DFT code, with no zero-point terms. A learned potential proposed the structures, r²SCAN+rVV10 converged them, and any other method is a single point on those. This sort of step missed our check against measurements. Against 3 measured activation energies of hydrides' and HCl's sticking on Si(001) and Ge(001), with zero-point terms added and the lowest of our mechanisms for each, r²SCAN+rVV10 was off by 0.33 eV on average (98% of their mean size), and too low in each. On the same structures the error was 0.26 eV (77%) in HSE06-D3(BJ), 0.21 eV (62%) in rev-vdW-DF2, 0.19 eV (57%) in RPBE. An apparent activation energy of sticking is only a rough measure of the saddle's energy from the gas. RPBE has no dispersion term, so can put a state that dispersion binds, as it does a large adsorbed molecule, far too high. The methods' agreement is therefore also counted without it."], "members": [{"member": "AlN, at two bonded surface atoms (bare Al and bare N)", "r²SCAN+rVV10": -1.59, "HSE06-D3(BJ)": -1.76, "rev-vdW-DF2": -1.44, "RPBE": -0.71, "ωB97M-V": -1.67}, {"member": "GaN, at two bonded surface atoms (bare Ga and bare N)", "r²SCAN+rVV10": -1.76, "HSE06-D3(BJ)": -1.87, "rev-vdW-DF2": -1.59, "RPBE": -0.84, "ωB97M-V": -1.87}, {"member": "InN, at two bonded surface atoms (bare In and bare N)", "r²SCAN+rVV10": -1.7, "HSE06-D3(BJ)": -1.84, "rev-vdW-DF2": -1.51, "RPBE": -0.86}], "agreement": {"margin": 0.03, "all methods but RPBE": {"on_each_member's_sign": {"agree": 3, "disagree": 0}, "on_each_pair's_order": {"agree": 2, "disagree": 0, "too_close_to_tell": 1}}, "all methods": {"on_each_member's_sign": {"agree": 3, "disagree": 0}, "on_each_pair's_order": {"agree": 2, "disagree": 0, "too_close_to_tell": 1}}, "HSE06-D3(BJ) against r²SCAN+rVV10": {"on_each_member's_sign": {"agree": 3, "disagree": 0}, "on_each_pair's_order": {"agree": 2, "disagree": 0, "too_close_to_tell": 1}, "mean_difference": -0.14, "mean_absolute_difference_as_percent_of_the_mean_size": 8.3, "mean_absolute_difference_in_changes_between_members_as_percent_of_their_mean_size": 35.3}, "rev-vdW-DF2 against r²SCAN+rVV10": {"on_each_member's_sign": {"agree": 3, "disagree": 0}, "on_each_pair's_order": {"agree": 3, "disagree": 0}, "mean_difference": 0.17, "mean_absolute_difference_as_percent_of_the_mean_size": 10.1, "mean_absolute_difference_in_changes_between_members_as_percent_of_their_mean_size": 23.5}, "ωB97M-V against r²SCAN+rVV10": {"on_each_member's_sign": {"agree": 2, "disagree": 0}, "on_each_pair's_order": {"agree": 1, "disagree": 0}, "mean_difference": -0.095, "mean_absolute_difference_as_percent_of_the_mean_size": 5.7, "mean_absolute_difference_in_changes_between_members_as_percent_of_their_mean_size": 17.6}, "RPBE against r²SCAN+rVV10": {"on_each_member's_sign": {"agree": 3, "disagree": 0}, "on_each_pair's_order": {"agree": 2, "disagree": 0, "too_close_to_tell": 1}, "mean_difference": 0.88, "mean_absolute_difference_as_percent_of_the_mean_size": 52.3, "mean_absolute_difference_in_changes_between_members_as_percent_of_their_mean_size": 47.1}}}]}